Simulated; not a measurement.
{"material": "amorphous Al₁O₀.₃₃N₀.₇₈ on 3C-SiC", "family": "amorphous insulators on silicon, germanium and other cubic channels", "design": {"channel": "3C-SiC", "host": "Al", "guest": null, "share": 0.1, "nitrogen": 0.7}, "what": "one periodic stack of amorphous Al₁O₀.₃₃N₀.₇₈ and 3C-SiC(001), with two interfaces", "formula": "Al56C60N54O23Si70", "method": "A stack is periodic, with two abrupt interfaces on 3C-SiC(001), and has no native oxide, interlayer, hydrogen or fixed charge. Both of the channel's faces end in Si. The insulator has just enough extra anions to take the electrons of the faces' cut bonds. The insulator was melted and quenched between the faces by the learned potential PET-MAD, with every mass set to 25 u, under restraints that keep the channel whole, its back bonds free of anions, the anions apart and the film unpolarised. Then r²SCAN relaxed it for up to about eight steps at one k-point, with the channel's inner planes held, and lined up the two sides by the potentials at their atoms. The insulator's edges are medians over 6 cells of the glass alone, which PET-MAD quenched and r²SCAN relaxed. They are from PBE0 with 1/ε∞ of exact exchange, in one snapshot of PET-MAD's zero-point and 300 K vibrations. The channel's edges are HSE06's at r²SCAN's lattice, with the valence edge raised as spin–orbit coupling raises r²SCAN's. The code is our DFT code, but for the channel's lattice and spin–orbit shift and the glass's ε∞, which are VASP's.", "check_against_measurements": {"summary": "This method failed its check, against internal photoemission from one group on 12 channels and photoemission from seven groups on silicon. Between channels, a change in the insulator's conduction edge over the channel's valence edge was 0.68 eV off (root mean square), where 0.5 was allowed and predicting no change gives 0.70. A change of insulator was 0.69 eV off for electrons, against 0.64, and 0.87 for holes, against 0.92. Without silica, both were about twice as far off as predicting no change. Against internal photoemission, the conduction edges of insulators other than silica lay 0.5 eV too low on silicon, on average, and 0.5 eV too high on germanium. Barriers for holes were 0.7 eV too high on average, and Al₂O₃'s and HfO₂'s on silicon 0.9 to 2.3 eV too high. Nine of the alloy channels weren't compared, SiGe among them. The channel's gap, which the barrier for electrons subtracts, is unchecked, as are the density, the permittivity and the bonds.", "properties": {}}, "caveats": ["The potential feels no long-range field, and it sets where the ions near the interface end up, and so the interface's dipole. Melting eight pairs again in r²SCAN moved their mean barriers by up to 0.7 eV, and the standard errors leave that out.", "A stack has a gap if r²SCAN gives it over 0.3 eV at its one k-point. The others are averaged in, and the mean is unsound if they are the majority.", "By our own rule, a cell is partly crystallised if its cations' strongest Bragg peak is over half a perfect crystal's. Glassy ones have 0.15 to 0.4 of it, and some lie between.", "The hybrid's gaps of these glasses can miss those of real films by about 2 eV either way. Silica's is 9.9 eV against a measured 8.9 (Afanas'ev and Stesmans, 2000)."], "this_stack": {"electron_barrier_ev": 2.29, "hole_barrier_ev": -0.148, "r2scan_gap_at_one_k_point_ev": 1.491}, "mean_of_all_stacks": {"electron_barrier_ev": 1.526, "hole_barrier_ev": 0.616, "percent_with_a_gap": 100.0}, "partly_crystallised": false, "strongest_bragg_peak_of_the_cations": 0.22, "mean_atom_of_the_channel_faces": {"bonds_to_insulator_anions": 2.0, "bonds_to_insulator_cations": 0.0, "bonds_along_the_face": 0.0, "share_with_under_four_bonds": 0.0}, "largest_force_left_ev_angstrom": 0.113, "quench_ps": 13.8, "structure_from_learned_potential": {"lattice_angstrom": [[8.708, 4.354, 0.0], [-4.354, 8.708, 0.0], [0.0, 0.0, 31.889]], "sites_fractional": [["Si", 0.0012, 0.9997, 0.4106], ["Si", 0.3065, 0.1028, 0.4098], ["Si", 0.202, 0.4055, 0.4087], ["Si", 0.491, 0.4992, 0.4093], ["Si", 0.4018, 0.8037, 0.4106], ["Si", 0.6981, 0.9027, 0.4122], ["Si", 0.5977, 0.2013, 0.4128], ["Si", 0.8928, 0.2981, 0.4108], ["Si", 0.7986, 0.6009, 0.4082], ["Si", 0.1012, 0.7013, 0.4119], ["C", 0.2489, 0.2516, 0.3758], ["C", 0.3491, 0.9508, 0.3759], ["C", 0.4485, 0.6522, 0.376], ["C", 0.549, 0.3509, 0.3766], ["C", 0.6504, 0.0514, 0.3771], ["C", 0.7507, 0.7527, 0.3764], ["C", 0.8485, 0.4498, 0.376], ["C", 0.9497, 0.1494, 0.3769], ["C", 0.0505, 0.8497, 0.3771], ["C", 0.1478, 0.5546, 0.3759], ["Si", 0.0996, 0.2001, 0.3417], ["Si", 0.2005, 0.9002, 0.3416], ["Si", 0.2995, 0.6013, 0.3413], ["Si", 0.4001, 0.3001, 0.3416], ["Si", 0.5013, 0.0004, 0.342], ["Si", 0.5994, 0.7012, 0.3416], ["Si", 0.6977, 0.3995, 0.3415], ["Si", 0.7987, 0.0996, 0.3421], ["Si", 0.9005, 0.8004, 0.3416], ["Si", 0.9992, 0.5007, 0.3414], ["C", 0.15, 0.05, 0.3072], ["C", 0.45, 0.15, 0.3072], ["C", 0.35, 0.45, 0.3072], ["C", 0.65, 0.55, 0.3072], ["C", 0.55, 0.85, 0.3072], ["C", 0.85, 0.95, 0.3072], ["C", 0.75, 0.25, 0.3072], ["C", 0.05, 0.35, 0.3072], ["C", 0.95, 0.65, 0.3072], ["C", 0.25, 0.75, 0.3072], ["Si", 0.0, 0.0, 0.2731], ["Si", 0.3, 0.1, 0.2731], ["Si", 0.2, 0.4, 0.2731], ["Si", 0.5, 0.5, 0.2731], ["Si", 0.4, 0.8, 0.2731], ["Si", 0.7, 0.9, 0.2731], ["Si", 0.6, 0.2, 0.2731], ["Si", 0.9, 0.3, 0.2731], ["Si", 0.8, 0.6, 0.2731], ["Si", 0.1, 0.7, 0.2731], ["C", 0.25, 0.25, 0.2389], ["C", 0.35, 0.95, 0.2389], ["C", 0.45, 0.65, 0.2389], ["C", 0.55, 0.35, 0.2389], ["C", 0.65, 0.05, 0.2389], ["C", 0.75, 0.75, 0.2389], ["C", 0.85, 0.45, 0.2389], ["C", 0.95, 0.15, 0.2389], ["C", 0.05, 0.85, 0.2389], ["C", 0.15, 0.55, 0.2389], ["Si", 0.1, 0.2, 0.2048], ["Si", 0.2, 0.9, 0.2048], ["Si", 0.3, 0.6, 0.2048], ["Si", 0.4, 0.3, 0.2048], ["Si", 0.5, 1.0, 0.2048], ["Si", 0.6, 0.7, 0.2048], ["Si", 0.7, 0.4, 0.2048], ["Si", 0.8, 0.1, 0.2048], ["Si", 0.9, 0.8, 0.2048], ["Si", 1.0, 0.5, 0.2048], ["C", 0.15, 0.05, 0.1707], ["C", 0.45, 0.15, 0.1707], ["C", 0.35, 0.45, 0.1707], ["C", 0.65, 0.55, 0.1707], ["C", 0.55, 0.85, 0.1707], ["C", 0.85, 0.95, 0.1707], ["C", 0.75, 0.25, 0.1707], ["C", 0.05, 0.35, 0.1707], ["C", 0.95, 0.65, 0.1707], ["C", 0.25, 0.75, 0.1707], ["Si", 0.0, 0.0, 0.1365], ["Si", 0.3, 0.1, 0.1365], ["Si", 0.2, 0.4, 0.1365], ["Si", 0.5, 0.5, 0.1365], ["Si", 0.4, 0.8, 0.1365], ["Si", 0.7, 0.9, 0.1365], ["Si", 0.6, 0.2, 0.1365], ["Si", 0.9, 0.3, 0.1365], ["Si", 0.8, 0.6, 0.1365], ["Si", 0.1, 0.7, 0.1365], ["C", 0.25, 0.25, 0.1024], ["C", 0.35, 0.95, 0.1024], ["C", 0.45, 0.65, 0.1024], ["C", 0.55, 0.35, 0.1024], ["C", 0.65, 0.05, 0.1024], ["C", 0.75, 0.75, 0.1024], ["C", 0.85, 0.45, 0.1024], ["C", 0.95, 0.15, 0.1024], ["C", 0.05, 0.85, 0.1024], ["C", 0.15, 0.55, 0.1024], ["Si", 0.1002, 0.2, 0.0687], ["Si", 0.2011, 0.8992, 0.0688], ["Si", 0.3009, 0.6001, 0.0684], ["Si", 0.4003, 0.2991, 0.0681], ["Si", 0.5003, 0.9997, 0.0682], ["Si", 0.5997, 0.701, 0.068], ["Si", 0.6997, 0.4023, 0.0682], ["Si", 0.7998, 0.1014, 0.0684], ["Si", 0.8987, 0.8013, 0.0688], ["Si", 0.9985, 0.502, 0.0687], ["C", 0.1524, 0.0499, 0.0343], ["C", 0.4498, 0.1501, 0.033], ["C", 0.3516, 0.4499, 0.0327], ["C", 0.6493, 0.5519, 0.0335], ["C", 0.5491, 0.8513, 0.0337], ["C", 0.8498, 0.9511, 0.0349], ["C", 0.7501, 0.2526, 0.0344], ["C", 0.0492, 0.3511, 0.034], ["C", 0.9476, 0.6512, 0.0344], ["C", 0.2518, 0.7494, 0.0337], ["Si", 0.0013, 0.9979, 0.0026], ["Si", 0.3036, 0.0894, 0.0002], ["Si", 0.1991, 0.4019, 0.0023], ["Si", 0.5034, 0.4997, 0.9985], ["Si", 0.4025, 0.7988, 0.999], ["Si", 0.6988, 0.9017, 0.9997], ["Si", 0.6013, 0.2007, 0.9998], ["Si", 0.8965, 0.3066, 0.0004], ["Si", 0.7962, 0.6066, 0.9989], ["Si", 0.0965, 0.7068, 0.0031], ["O", 0.8178, 0.9542, 0.9005], ["N", 0.031, 0.4159, 0.5822], ["O", 0.5329, 0.7882, 0.5716], ["N", 0.8598, 0.4885, 0.6616], ["O", 0.7538, 0.088, 0.672], ["N", 0.1307, 0.566, 0.5075], ["Al", 0.8972, 0.0445, 0.4983], ["N", 0.852, 0.4562, 0.971], ["N", 0.774, 0.2264, 0.896], ["N", 0.9423, 0.6472, 0.4421], ["Al", 0.0573, 0.8491, 0.6967], ["N", 0.8138, 0.9305, 0.5922], ["O", 0.7901, 0.9433, 0.7517], ["N", 0.7322, 0.2922, 0.5884], ["Al", 0.1091, 0.3079, 0.7207], ["Al", 0.1166, 0.2166, 0.4747], ["Al", 0.3278, 0.7313, 0.7939], ["Al", 0.4012, 0.2542, 0.7654], ["Al", 0.105, 0.2072, 0.9341], ["N", 0.9546, 0.1479, 0.9714], ["N", 0.0242, 0.8992, 0.5133], ["N", 0.6618, 0.0563, 0.9725], ["Al", 0.0178, 0.9129, 0.575], ["N", 0.2487, 0.7561, 0.444], ["N", 0.0519, 0.3588, 0.9089], ["Al", 0.7191, 0.7725, 0.568], ["O", 0.0396, 0.1878, 0.7579], ["Al", 0.9565, 0.023, 0.7676], ["N", 0.7506, 0.7572, 0.9714], ["N", 0.7475, 0.2504, 0.44], ["N", 0.4722, 0.624, 0.5064], ["N", 0.2835, 0.6158, 0.5899], ["Al", 0.7156, 0.0929, 0.5773], ["Al", 0.8568, 0.9538, 0.649], ["N", 0.9435, 0.4177, 0.8207], ["N", 0.2764, 0.9291, 0.6013], ["O", 0.05, 0.8511, 0.9783], ["Al", 0.9023, 0.2832, 0.7828], ["N", 0.0141, 0.2589, 0.6705], ["N", 0.5049, 0.687, 0.8161], ["N", 0.6048, 0.9958, 0.8308], ["Al", 0.1142, 0.5897, 0.5645], ["Al", 0.6556, 0.4404, 0.6287], ["Al", 0.7557, 0.0699, 0.8579], ["O", 0.1822, 0.6505, 0.8121], ["Al", 0.3972, 0.2551, 0.6798], ["N", 0.2436, 0.2241, 0.5162], ["N", 0.2294, 0.7695, 0.6852], ["Al", 0.5943, 0.5875, 0.8546], ["Al", 0.2066, 0.9125, 0.4847], ["Al", 0.8778, 0.6625, 0.6336], ["N", 0.4895, 0.4459, 0.5953], ["Al", 0.0639, 0.5347, 0.795], ["N", 0.0338, 0.7316, 0.6007], ["Al", 0.2189, 0.7634, 0.6236], ["Al", 0.8375, 0.4417, 0.567], ["O", 0.1598, 0.0601, 0.9126], ["N", 0.5873, 0.3376, 0.6769], ["N", 0.3432, 0.4619, 0.4379], ["N", 0.0602, 0.5075, 0.7371], ["Al", 0.376, 0.8848, 0.7126], ["Al", 0.5446, 0.5906, 0.7652], ["Al", 0.9257, 0.3267, 0.8689], ["Al", 0.5433, 0.8346, 0.8523], ["Al", 0.2959, 0.953, 0.9129], ["Al", 0.6286, 0.3332, 0.7351], ["N", 0.1537, 0.0523, 0.4411], ["O", 0.0607, 0.8981, 0.7486], ["Al", 0.3083, 0.4394, 0.6158], ["O", 0.1387, 0.5514, 0.975], ["N", 0.5191, 0.0922, 0.5842], ["N", 0.349, 0.9442, 0.9697], ["O", 0.3565, 0.9065, 0.7736], ["N", 0.4465, 0.1544, 0.4392], ["Al", 0.4536, 0.613, 0.566], ["N", 0.8134, 0.3337, 0.7349], ["O", 0.6493, 0.5517, 0.4359], ["N", 0.3716, 0.2025, 0.8199], ["N", 0.5618, 0.4268, 0.8764], ["N", 0.8579, 0.9456, 0.4434], ["Al", 0.8608, 0.5167, 0.7208], ["Al", 0.7356, 0.7922, 0.7213], ["Al", 0.6828, 0.0535, 0.7817], ["N", 0.2955, 0.3189, 0.7236], ["N", 0.5572, 0.3494, 0.9702], ["O", 0.6632, 0.7279, 0.8825], ["Al", 0.8205, 0.2703, 0.6789], ["O", 0.5543, 0.2752, 0.5134], ["Al", 0.0279, 0.4202, 0.6416], ["N", 0.0498, 0.358, 0.4381], ["Al", 0.6607, 0.5785, 0.4946], ["N", 0.8054, 0.4587, 0.5081], ["N", 0.7143, 0.6206, 0.7417], ["Al", 0.2252, 0.5835, 0.7095], ["O", 0.3727, 0.6387, 0.744], ["O", 0.2388, 0.2494, 0.9752], ["O", 0.5701, 0.8679, 0.7092], ["O", 0.0487, 0.1034, 0.5855], ["O", 0.0374, 0.9865, 0.6588], ["N", 0.5281, 0.4069, 0.7802], ["Al", 0.9962, 0.5124, 0.9338], ["Al", 0.4008, 0.0207, 0.8212], ["Al", 0.8947, 0.7895, 0.4818], ["N", 0.7258, 0.7592, 0.508], ["Al", 0.6475, 0.3497, 0.9191], ["O", 0.1923, 0.4938, 0.6592], ["Al", 0.8058, 0.0939, 0.9367], ["O", 0.7371, 0.0844, 0.5209], ["N", 0.8487, 0.1211, 0.8104], ["Al", 0.0879, 0.2466, 0.5516], ["Al", 0.5322, 0.8151, 0.4942], ["O", 0.9423, 0.6612, 0.911], ["N", 0.7488, 0.6006, 0.5934], ["Al", 0.5425, 0.2836, 0.5697], ["N", 0.2847, 0.2449, 0.6293], ["Al", 0.4118, 0.1602, 0.4972], ["Al", 0.2989, 0.5845, 0.4813], ["Al", 0.4178, 0.9345, 0.5635], ["Al", 0.3762, 0.0737, 0.6241], ["N", 0.5691, 0.1513, 0.7477], ["Al", 0.5893, 0.0521, 0.6981], ["N", 0.8701, 0.7904, 0.6789], ["N", 0.4095, 0.0559, 0.6808], ["Al", 0.112, 0.1405, 0.6372], ["N", 0.96, 0.2177, 0.5064], ["N", 0.5512, 0.8455, 0.4375], ["O", 0.4482, 0.6483, 0.9759], ["N", 0.3734, 0.8983, 0.8664], ["Al", 0.4886, 0.3373, 0.8325], ["Al", 0.9834, 0.4896, 0.4811], ["Al", 0.7491, 0.2685, 0.4991], ["Al", 0.8064, 0.773, 0.9155], ["N", 0.3868, 0.9466, 0.5069]]}, "structure_after_r2scan": {"lattice_angstrom": [[8.708, 4.354, 0.0], [-4.354, 8.708, 0.0], [0.0, 0.0, 31.889]], "sites_fractional": [["Si", 0.0013, 0.9985, 0.41], ["Si", 0.3065, 0.1018, 0.4092], ["Si", 0.2023, 0.4047, 0.4082], ["Si", 0.4919, 0.4988, 0.4088], ["Si", 0.4024, 0.8032, 0.4102], ["Si", 0.6988, 0.9016, 0.4117], ["Si", 0.5974, 0.2004, 0.4123], ["Si", 0.8929, 0.2971, 0.4104], ["Si", 0.7995, 0.6003, 0.4075], ["Si", 0.1021, 0.7003, 0.4112], ["C", 0.249, 0.2507, 0.3754], ["C", 0.3493, 0.95, 0.3755], ["C", 0.4493, 0.6518, 0.3757], ["C", 0.5492, 0.3505, 0.3761], ["C", 0.6506, 0.0505, 0.3767], ["C", 0.7514, 0.752, 0.376], ["C", 0.849, 0.4492, 0.3757], ["C", 0.95, 0.1487, 0.3764], ["C", 0.0511, 0.849, 0.3766], ["C", 0.1481, 0.5538, 0.3754], ["Si", 0.0996, 0.1999, 0.3417], ["Si", 0.2007, 0.9, 0.3416], ["Si", 0.2999, 0.6012, 0.3414], ["Si", 0.4001, 0.3001, 0.3417], ["Si", 0.5013, 0.0, 0.342], ["Si", 0.5998, 0.7013, 0.3416], ["Si", 0.698, 0.3995, 0.3416], ["Si", 0.7988, 0.0995, 0.3421], ["Si", 0.9008, 0.8002, 0.3416], ["Si", 0.9993, 0.5006, 0.3414], ["C", 0.15, 0.05, 0.3072], ["C", 0.45, 0.15, 0.3072], ["C", 0.35, 0.45, 0.3072], ["C", 0.65, 0.55, 0.3072], ["C", 0.55, 0.85, 0.3072], ["C", 0.85, 0.95, 0.3072], ["C", 0.75, 0.25, 0.3072], ["C", 0.05, 0.35, 0.3072], ["C", 0.95, 0.65, 0.3072], ["C", 0.25, 0.75, 0.3072], ["Si", 0.0, 0.0, 0.2731], ["Si", 0.3, 0.1, 0.2731], ["Si", 0.2, 0.4, 0.2731], ["Si", 0.5, 0.5, 0.2731], ["Si", 0.4, 0.8, 0.2731], ["Si", 0.7, 0.9, 0.2731], ["Si", 0.6, 0.2, 0.2731], ["Si", 0.9, 0.3, 0.2731], ["Si", 0.8, 0.6, 0.2731], ["Si", 0.1, 0.7, 0.2731], ["C", 0.25, 0.25, 0.2389], ["C", 0.35, 0.95, 0.2389], ["C", 0.45, 0.65, 0.2389], ["C", 0.55, 0.35, 0.2389], ["C", 0.65, 0.05, 0.2389], ["C", 0.75, 0.75, 0.2389], ["C", 0.85, 0.45, 0.2389], ["C", 0.95, 0.15, 0.2389], ["C", 0.05, 0.85, 0.2389], ["C", 0.15, 0.55, 0.2389], ["Si", 0.1, 0.2, 0.2048], ["Si", 0.2, 0.9, 0.2048], ["Si", 0.3, 0.6, 0.2048], ["Si", 0.4, 0.3, 0.2048], ["Si", 0.5, 1.0, 0.2048], ["Si", 0.6, 0.7, 0.2048], ["Si", 0.7, 0.4, 0.2048], ["Si", 0.8, 0.1, 0.2048], ["Si", 0.9, 0.8, 0.2048], ["Si", 1.0, 0.5, 0.2048], ["C", 0.15, 0.05, 0.1707], ["C", 0.45, 0.15, 0.1707], ["C", 0.35, 0.45, 0.1707], ["C", 0.65, 0.55, 0.1707], ["C", 0.55, 0.85, 0.1707], ["C", 0.85, 0.95, 0.1707], ["C", 0.75, 0.25, 0.1707], ["C", 0.05, 0.35, 0.1707], ["C", 0.95, 0.65, 0.1707], ["C", 0.25, 0.75, 0.1707], ["Si", 0.0, 0.0, 0.1365], ["Si", 0.3, 0.1, 0.1365], ["Si", 0.2, 0.4, 0.1365], ["Si", 0.5, 0.5, 0.1365], ["Si", 0.4, 0.8, 0.1365], ["Si", 0.7, 0.9, 0.1365], ["Si", 0.6, 0.2, 0.1365], ["Si", 0.9, 0.3, 0.1365], ["Si", 0.8, 0.6, 0.1365], ["Si", 0.1, 0.7, 0.1365], ["C", 0.25, 0.25, 0.1024], ["C", 0.35, 0.95, 0.1024], ["C", 0.45, 0.65, 0.1024], ["C", 0.55, 0.35, 0.1024], ["C", 0.65, 0.05, 0.1024], ["C", 0.75, 0.75, 0.1024], ["C", 0.85, 0.45, 0.1024], ["C", 0.95, 0.15, 0.1024], ["C", 0.05, 0.85, 0.1024], ["C", 0.15, 0.55, 0.1024], ["Si", 0.1005, 0.1992, 0.0684], ["Si", 0.2012, 0.8985, 0.0685], ["Si", 0.3012, 0.5994, 0.0681], ["Si", 0.4003, 0.2982, 0.0678], ["Si", 0.5004, 0.9988, 0.0679], ["Si", 0.5998, 0.7, 0.0677], ["Si", 0.6999, 0.4014, 0.0678], ["Si", 0.8, 0.1007, 0.0681], ["Si", 0.899, 0.8006, 0.0685], ["Si", 0.9987, 0.5011, 0.0685], ["C", 0.1527, 0.0493, 0.034], ["C", 0.4496, 0.1488, 0.0329], ["C", 0.3514, 0.4487, 0.0326], ["C", 0.649, 0.5505, 0.0333], ["C", 0.5491, 0.8501, 0.0336], ["C", 0.85, 0.95, 0.0346], ["C", 0.7502, 0.2515, 0.0343], ["C", 0.0496, 0.35, 0.0339], ["C", 0.9482, 0.6504, 0.0344], ["C", 0.252, 0.7482, 0.0335], ["Si", 0.0019, 0.9963, 0.0023], ["Si", 0.3042, 0.0877, 0.9998], ["Si", 0.1992, 0.4009, 0.0022], ["Si", 0.5032, 0.4979, 0.998], ["Si", 0.4029, 0.7973, 0.9986], ["Si", 0.6988, 0.9003, 0.9995], ["Si", 0.6014, 0.1992, 0.9996], ["Si", 0.8966, 0.3059, 0.0001], ["Si", 0.7967, 0.6048, 0.9987], ["Si", 0.097, 0.7053, 0.0029], ["O", 0.817, 0.9489, 0.9006], ["N", 0.0324, 0.4096, 0.5808], ["O", 0.535, 0.7833, 0.5697], ["N", 0.8609, 0.4784, 0.6604], ["O", 0.7548, 0.0809, 0.6702], ["N", 0.1321, 0.5639, 0.5064], ["Al", 0.8991, 0.0402, 0.4981], ["N", 0.8533, 0.4552, 0.9712], ["N", 0.7724, 0.2201, 0.8949], ["N", 0.9434, 0.6454, 0.4408], ["Al", 0.0582, 0.8418, 0.6958], ["N", 0.8154, 0.9242, 0.5908], ["O", 0.791, 0.9356, 0.7502], ["N", 0.7344, 0.2845, 0.5865], ["Al", 0.1103, 0.2989, 0.7202], ["Al", 0.1171, 0.2141, 0.4738], ["Al", 0.3302, 0.7206, 0.7921], ["Al", 0.4021, 0.2411, 0.764], ["Al", 0.1052, 0.2056, 0.9341], ["N", 0.9549, 0.1457, 0.9711], ["N", 0.0254, 0.8953, 0.5121], ["N", 0.6618, 0.055, 0.9723], ["Al", 0.0194, 0.9069, 0.5744], ["N", 0.2495, 0.7549, 0.4429], ["N", 0.0501, 0.3558, 0.9083], ["Al", 0.7215, 0.7658, 0.5672], ["O", 0.0383, 0.1785, 0.7567], ["Al", 0.9571, 0.014, 0.7671], ["N", 0.7505, 0.7555, 0.9714], ["N", 0.7473, 0.2496, 0.439], ["N", 0.4747, 0.6194, 0.505], ["N", 0.2865, 0.6095, 0.5886], ["Al", 0.7161, 0.086, 0.5761], ["Al", 0.8575, 0.9456, 0.648], ["N", 0.9446, 0.4089, 0.8195], ["N", 0.2767, 0.9241, 0.5998], ["O", 0.0513, 0.8494, 0.9781], ["Al", 0.9022, 0.2736, 0.782], ["N", 0.0183, 0.2507, 0.6694], ["N", 0.5052, 0.6774, 0.8154], ["N", 0.6049, 0.9869, 0.8299], ["Al", 0.1165, 0.583, 0.5638], ["Al", 0.6581, 0.4312, 0.6287], ["Al", 0.7552, 0.0614, 0.8571], ["O", 0.1841, 0.6397, 0.8102], ["Al", 0.397, 0.2474, 0.6786], ["N", 0.2439, 0.2167, 0.5151], ["N", 0.2305, 0.7624, 0.6838], ["Al", 0.5906, 0.5793, 0.8548], ["Al", 0.2073, 0.9111, 0.4842], ["Al", 0.8801, 0.6536, 0.6328], ["N", 0.4934, 0.4405, 0.5942], ["Al", 0.0643, 0.5253, 0.7936], ["N", 0.0354, 0.7251, 0.5993], ["Al", 0.2206, 0.7576, 0.6224], ["Al", 0.8397, 0.4352, 0.5663], ["O", 0.1618, 0.0595, 0.9123], ["N", 0.5835, 0.3322, 0.676], ["N", 0.3438, 0.4617, 0.4367], ["N", 0.0609, 0.4983, 0.7357], ["Al", 0.3774, 0.8768, 0.7113], ["Al", 0.5472, 0.5798, 0.7645], ["Al", 0.9251, 0.3209, 0.8681], ["Al", 0.542, 0.8266, 0.8517], ["Al", 0.2964, 0.9499, 0.9122], ["Al", 0.6282, 0.3214, 0.7337], ["N", 0.1538, 0.0506, 0.4399], ["O", 0.0614, 0.8892, 0.7478], ["Al", 0.3127, 0.4341, 0.6154], ["O", 0.1391, 0.5502, 0.9748], ["N", 0.5196, 0.0864, 0.582], ["N", 0.3496, 0.9427, 0.9692], ["O", 0.359, 0.8961, 0.7722], ["N", 0.4466, 0.1519, 0.4385], ["Al", 0.4569, 0.607, 0.5651], ["N", 0.8135, 0.3238, 0.7338], ["O", 0.6505, 0.5512, 0.435], ["N", 0.3684, 0.1922, 0.8184], ["N", 0.5542, 0.4175, 0.8752], ["N", 0.8589, 0.9432, 0.4424], ["Al", 0.8608, 0.507, 0.7202], ["Al", 0.7369, 0.7839, 0.7204], ["Al", 0.6836, 0.0437, 0.7808], ["N", 0.2955, 0.3055, 0.7226], ["N", 0.5564, 0.3474, 0.9698], ["O", 0.6604, 0.7197, 0.8825], ["Al", 0.8273, 0.2603, 0.6786], ["O", 0.5554, 0.2705, 0.5125], ["Al", 0.0313, 0.4121, 0.6407], ["N", 0.0504, 0.3563, 0.4372], ["Al", 0.6627, 0.573, 0.4943], ["N", 0.8077, 0.4538, 0.507], ["N", 0.7176, 0.6131, 0.7415], ["Al", 0.2261, 0.5771, 0.7085], ["O", 0.375, 0.6283, 0.7425], ["O", 0.239, 0.2491, 0.975], ["O", 0.5712, 0.8578, 0.7068], ["O", 0.05, 0.0973, 0.5844], ["O", 0.0384, 0.9782, 0.6574], ["N", 0.5282, 0.3957, 0.7787], ["Al", 0.9954, 0.5094, 0.9334], ["Al", 0.4001, 0.0111, 0.82], ["Al", 0.8958, 0.7866, 0.481], ["N", 0.7276, 0.7537, 0.5069], ["Al", 0.6398, 0.3387, 0.9175], ["O", 0.1948, 0.488, 0.6581], ["Al", 0.8062, 0.0901, 0.9363], ["O", 0.7379, 0.0788, 0.5194], ["N", 0.8494, 0.111, 0.8097], ["Al", 0.0889, 0.2405, 0.5509], ["Al", 0.5348, 0.8101, 0.4938], ["O", 0.9386, 0.656, 0.9103], ["N", 0.7515, 0.5937, 0.5921], ["Al", 0.5447, 0.2783, 0.5689], ["N", 0.2867, 0.2385, 0.6273], ["Al", 0.4133, 0.1541, 0.4971], ["Al", 0.3002, 0.5837, 0.4806], ["Al", 0.4185, 0.9283, 0.5624], ["Al", 0.3786, 0.0677, 0.6225], ["N", 0.5702, 0.1402, 0.7463], ["Al", 0.5907, 0.0426, 0.6967], ["N", 0.8711, 0.7817, 0.6776], ["N", 0.4114, 0.0475, 0.6788], ["Al", 0.115, 0.132, 0.6362], ["N", 0.9603, 0.2139, 0.5052], ["N", 0.5523, 0.8441, 0.4369], ["O", 0.4481, 0.6466, 0.9757], ["N", 0.3728, 0.8916, 0.8659], ["Al", 0.4819, 0.3299, 0.8308], ["Al", 0.9847, 0.4877, 0.4805], ["Al", 0.7505, 0.2634, 0.4986], ["Al", 0.8032, 0.768, 0.9151], ["N", 0.3886, 0.9417, 0.5056]]}, "definitions": "The barrier for holes is the channel's valence edge less the insulator's, and that for electrons is the insulator's conduction edge less the channel's. By our own rule, the glass's valence edge passes over one filled level for every 20 anions, which in oxides usually puts it 0.2 to 0.7 eV under the highest, and with nitrogen can put it further. Its conduction edge passes over up to as many empty levels that are spread over fewer than ten atoms.", "run_times": ["r²SCAN and HSE06 on the channel's crystal in our DFT code (8 atoms): 9 s on 16 vCPUs (AMD EPYC).", "melt, quench and vibrations of the glass with PET-MAD, 6 runs (135 atoms): 2,981 to 3,969 s each on 4 vCPUs (AMD EPYC).", "r²SCAN relaxation of the glass in our DFT code, 6 runs (135 atoms): 101 to 313 s each on 16 vCPUs (AMD EPYC, Intel Xeon).", "levels of the glass in our DFT code, once with HSE06 and twice with dielectric-dependent PBE0, 6 runs (135 atoms): 125 to 267 s each on 16 vCPUs (AMD EPYC).", "melt and quench of the insulator on the channel with PET-MAD, 10 runs (263 atoms): 1,132 to 1,681 s each on 16 vCPUs (AMD EPYC).", "r²SCAN relaxation of the stack in our DFT code, 10 runs (263 atoms): 69 to 194 s each on 16 vCPUs (AMD EPYC, Intel Xeon)."]}